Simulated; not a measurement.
{"formula": "Li2LaCeS4", "space_group": "P2/m", "property": "electric field gradients and quadrupole couplings", "method": {"name": "r²SCAN", "program": "dft", "known_error": "In our tests on 74 crystals, none a known magnet or with a U, 83 quadrupole couplings lay typically 10% from the measured ones, but small ones can be far off, and in four salts with nearly degenerate d orbitals Fe's Mössbauer splittings were mostly 1.6 to 3 times too large."}, "notes": ["The gradients are for atoms at rest. Vzz is the tensor's principal value of largest size. A coupling is the size of eQVzz/h, for the isotope's tabulated quadrupole moment Q (Stone, IAEA, INDC(NDS)-0833, 2021). A site's number counts its element's sites in the structure's order.", "Spin–orbit coupling is left out, which can move the gradients at and beside Ce. In our tests it moved some heavy elements' by next to nothing, and Bi's in Bi₂Se₃ by over half.", "The gradients are those of the magnetic state, whose order, uneven filling of the orbitals or slight distortion can give a site a gradient or an asymmetry that the structure's symmetry forbids. Where it makes a site's atoms differ, the largest is given. An NQR line leaves out the hyperfine field of that order, which would split it.", "The remaining notes are on the crystal's structure and ground state.", "r²SCAN leaves the 4f electron of trivalent Ce at the Fermi level, which can make an insulator a metal. A partly filled 4f shell has several states in r²SCAN, and a calculation can end in one that is up to 0.1 eV per atom above the lowest.", "Beside the open 4f shell of trivalent Ce, Eu or Yb, the gap in r²SCAN usually opens at the 4f levels, and was 4 to 8 times too narrow in our tests on five oxides.", "r²SCAN can choose the wrong magnetic order, or give one to a crystal that really has none."], "caution": "Some of these results are doubtful; see the notes after them.", "values": {"sites": {"Li1": {"Vzz_1e21_V_per_m2": 0.039, "asymmetry": 0.06, "isotope": "7Li", "quadrupole_coupling_size_MHz": 0.038, "highest_NQR_line_MHz": 0.019}, "Li2": {"Vzz_1e21_V_per_m2": 0.035, "asymmetry": 0.1, "isotope": "7Li", "quadrupole_coupling_size_MHz": 0.034, "highest_NQR_line_MHz": 0.017}, "La": {"Vzz_1e21_V_per_m2": 4.27, "asymmetry": 0.08, "Vzz_axis": "at 59° to its shortest bond (to S)", "isotope": "139La", "quadrupole_coupling_size_MHz": 21.3, "highest_NQR_line_MHz": 4.55}, "Ce": {"Vzz_1e21_V_per_m2": null}, "S1": {"Vzz_1e21_V_per_m2": 0.37, "asymmetry": 0.87, "isotope": "33S", "quadrupole_coupling_size_MHz": 0.615, "highest_NQR_line_MHz": 0.344}, "S2": {"Vzz_1e21_V_per_m2": -0.48, "asymmetry": 0.56, "isotope": "33S", "quadrupole_coupling_size_MHz": 0.805, "highest_NQR_line_MHz": 0.423}}}, "structure": {"cell": {"a": 6.644, "b": 4.133, "c": 7.159, "beta": 111.07}, "sites": [["Li", "1a", 0, 0, 0], ["Li", "1f", 0, 0.5, 0.5], ["La", "1e", 0.5, 0.5, 0], ["Ce", "1g", 0.5, 0, 0.5], ["S", "2m", 0.2434, 0, 0.7449], ["S", "2n", 0.244, 0.5, 0.2506]], "relaxed_in": "r²SCAN", "starting_structure": "a calculated one from the Alexandria database"}, "ground_state": {"method": "r²SCAN", "program": "dft", "energy_above_hull_meV_per_atom": 52, "magnetic_order": "ferromagnetic", "kind_of_order_is_decided_in_this_method": false}, "notes_on_the_results": {"notes": ["In 10²¹ V/m², Vzz comes out as +3.6 (asymmetry 0.06) at Ce. That isn't given as a value, since the f shell may be partly filled, and this calculation can't be relied on for which of its orbitals are filled.", "Where the asymmetry is near 1, Vzz's sign and axis say little.", "The remaining notes are on the crystal's structure and ground state.", "The magnetic order is undecided, since the lowest states are too close to rank with confidence.", "The gap depends on the order: in r²SCAN and on the same k-points, another state, with opposed spins and no net moment, has a gap that is 0.08 eV wider."]}, "run_times": {"this_property": ["r²SCAN single point with electric field gradients (8 atoms, 240 k-points, spin-polarised): 35 s on 16 vCPUs (Intel Xeon)."]}}